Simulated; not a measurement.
{"formula": "Y5Pd6In11", "space_group": "Cmmm", "property": "relaxed structure and formation energy", "method": {"name": "r²SCAN", "program": "dft", "known_error": "On alloys and other crystals with few anions or none in our tests, it missed measured formation enthalpies by 0.05 eV per atom and volumes by 1.5% on average. Its competing phases and elements may have used any of our builds. Put on one zero, their energies agreed within 0.13 meV per atom in nine of ten, but about one magnetic run in fifty ended in another state."}, "notes": ["The hull is built from a list of measured and predicted phases of these elements, in the same method. Most of those were relaxed by a learned potential and then loosely by DFT, which in a few left the potential's cell as it was.", "In our tests the cohesive energies of 22 transition metals missed by 0.4 eV per atom on average, and a compound carries its elements' errors in proportion.", "The states at the Fermi level are averaged over about 0.1 eV.", "A label such as Y1 counts that element's sites, in the structure's order.", "The formation energy is relative to hcp Y (ferromagnetic in r²SCAN, unlike the real metal; the moments lower that metal by about 40 meV per Y atom), fcc Pd (ferromagnetic in r²SCAN, unlike the real metal; the moments lower that metal by about 10 meV per Pd atom) and tetragonal In.", "Our list of phases has no other structure of this formula, so none was compared."], "values": {"formation_energy_eV_per_atom": -0.719, "energy_above_hull_meV_per_atom": 37, "cohesive_energy_eV_per_atom": 3.97, "band_gap_eV": 0.0, "states_at_fermi_level_per_eV_per_atom": 0.34, "unenhanced_sommerfeld_coefficient_mJ_per_K2_per_mol_of_atoms": 0.8, "density_g_per_cm3": 8.04, "volume_Å3_per_atom": 22.02, "magnetic_order": "none", "dimensions_of_bonding": 3, "is_polar": false, "nearest_neighbours_Å": {"Pd–In": 2.64, "Y–Pd": 2.9, "Y–In": 3.16}, "neighbours": {"Y1": "10 In (2 at 3.16, 4 at 3.79 and 4 at 3.86 Å) and 8 Pd at 3.23 Å", "Y2": "3 Pd (1 at 2.90 and 2 at 3.16 Å) and 10 In at 3.26 to 3.46 Å", "Pd1": "5 In (1 at 2.65, 2 at 2.68 and 2 at 2.79 Å), 1 Pd at 3.03 Å and 4 Y at 3.16 Å", "Pd2": "5 In (1 at 2.64, 2 at 2.78 and 2 at 2.88 Å), 1 Pd at 2.72 Å and 3 Y (1 at 2.90 and 2 at 3.23 Å)", "In1": "4 Pd at 2.68 Å, 4 In at 3.22 Å and 4 Y at 3.26 Å", "In2": "5 Pd (1 at 2.65 and 4 at 2.88 Å), 2 In at 3.10 Å and 5 Y (1 at 3.16 and 4 at 3.38 Å) [distorted cuboctahedron]", "In3": "2 Pd at 2.79 Å, 6 In (2 at 2.95, 2 at 3.16 and 2 at 3.22 Å) and 4 Y at 3.41 Å [distorted cuboctahedron]", "In4": "2 Pd at 2.64 Å (94° apart), 6 In (2 at 2.95 and 4 at 3.22 Å) and 2 Y at 3.46 Å", "In5": "2 Pd at 2.78 Å (106° apart), 5 In at 3.06 to 3.22 Å and 5 Y (2 at 3.34, 2 at 3.43 and 1 at 3.79 Å)"}, "shortest_distances_of_other_pairs_Å": {"Y–Y": 3.99}, "lowest_mixture_of_other_formulas": [{"formula": "YPdIn2", "space_group": "I4mm", "share_of_atoms": 0.879, "formation_energy_eV_per_atom": -0.771, "structure_is_by_analogy": true}, {"formula": "Pd2In3", "space_group": "P-3m1", "share_of_atoms": 0.076, "formation_energy_eV_per_atom": -0.556, "structure_is_from": "the Materials Project"}, {"formula": "YPd3In2", "space_group": "Pnma", "share_of_atoms": 0.045, "formation_energy_eV_per_atom": -0.791, "structure_is_by_analogy": true}], "energy_above_that_mixture_meV_per_atom": 37}, "structure": {"cell": {"a": 14.661, "b": 14.931, "c": 4.426}, "sites": [["Y", "2a", 0, 0, 0], ["Y", "8q", 0.1756, 0.3664, 0.5], ["Pd", "4g", 0.3966, 0, 0], ["Pd", "8q", 0.1314, 0.091, 0.5], ["In", "2c", 0.5, 0, 0.5], ["In", "4g", 0.2157, 0, 0], ["In", "4i", 0, 0.343, 0], ["In", "4j", 0, 0.2119, 0.5], ["In", "8p", 0.1589, 0.1999, 0]], "relaxed_in": "r²SCAN", "before_relaxation": {"source": "a guess, made by putting other elements into a known structure and scaling its cell", "space_group": "Cmmm", "cell": {"a": 14.599, "b": 14.686, "c": 4.451}, "sites": [["Y", "2a", 0, 0, 0], ["Y", "8q", 0.1742, 0.3627, 0.5], ["Pd", "4g", 0.4081, 0, 0], ["Pd", "8q", 0.1385, 0.083, 0.5], ["In", "2c", 0.5, 0, 0.5], ["In", "4g", 0.225, 0, 0], ["In", "4i", 0, 0.3388, 0], ["In", "4j", 0, 0.1955, 0.5], ["In", "8p", 0.1551, 0.1919, 0]]}}, "notes_on_the_results": {"notes": ["DFT reaches this structure both by itself and after a learned potential has taken the relaxation's first steps. No distortion of lower symmetry was looked for, except any that an order of spins or orbitals brings, so the crystal may be unstable against one.", "No lower state came from starting with parallel or opposed spins."]}, "run_times": {"relaxation_and_ground_state": ["The learned potential PET-MAD, first guess at the structure, which DFT may not use (22 atoms): 13 s on 4 vCPUs (AMD EPYC).", "r²SCAN single point, 3 runs (22 atoms): from 45 s (64 k-points, light settings) to 69 s (24 k-points, spin-polarised) on 4 vCPUs (Intel Xeon), summing to 2.7 min.", "r²SCAN single point, 9 runs: from 12 s (22 atoms, 64 k-points, spin-polarised, light settings) to 32 s (22 atoms, 192 k-points) on 16 vCPUs, summing to 3.1 min.", "r²SCAN relaxation, 2 runs (22 atoms, 5 steps): 21 s (40 k-points) and 25 s (80 k-points) on 16 vCPUs (Intel Xeon).", "r²SCAN single point with band energies (22 atoms, 90 k-points, bands at 112 k-points): 20 s on 16 vCPUs (AMD EPYC).", "Together these used 79 vCPU-minutes."]}}